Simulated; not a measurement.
{"formula": "CuAl", "space_group": "P2_12_12_1", "property": "relaxed structure and formation energy", "method": {"name": "r²SCAN", "program": "dft", "known_error": "On alloys and other crystals with few anions or none in our tests, it missed measured formation enthalpies by 0.05 eV per atom and volumes by 1.5% on average. Its competing phases and elements may have used any of our builds. Put on one zero, their energies agreed within 0.13 meV per atom in nine of ten, but about one magnetic run in fifty ended in another state."}, "notes": ["A learned potential took the relaxation's first steps, and DFT finished it. No distortion of lower symmetry was looked for, except any that an order of spins or orbitals brings, so the crystal may be unstable against one.", "The hull is built from a list of measured and predicted phases of these elements, in the same method. Most of those were relaxed by a learned potential and then loosely by DFT, which in a few left the potential's cell as it was.", "In our tests the cohesive energies of 22 transition metals missed by 0.4 eV per atom on average, and a compound carries its elements' errors in proportion.", "The states at the Fermi level are averaged over about 0.1 eV.", "A label such as Cu1 counts that element's sites, in the structure's order.", "The formation energy is relative to fcc Cu and fcc Al."], "structure": {"cell": {"a": 4.666, "b": 4.945, "c": 9.237}, "sites": [["Cu", "4a", 0.1756, 0.0016, 0.3209], ["Cu", "4a", 0.1835, 0.3146, 0.5582], ["Al", "4a", 0.1562, 0.1783, 0.0624], ["Al", "4a", 0.1629, 0.5123, 0.8043]], "relaxed_in": "r²SCAN", "before_relaxation": {"source": "a calculated one from the Alexandria database", "space_group": "P2_12_12_1", "cell": {"a": 4.686, "b": 5.046, "c": 9.308}, "sites": [["Cu", "4a", 0.1779, 0.0018, 0.322], ["Cu", "4a", 0.1851, 0.314, 0.5593], ["Al", "4a", 0.1583, 0.1784, 0.0638], ["Al", "4a", 0.1654, 0.5133, 0.805]]}}, "values": {"formation_energy_eV_per_atom": -0.142, "energy_above_hull_meV_per_atom": 95, "cohesive_energy_eV_per_atom": 3.89, "band_gap_eV": 0.0, "states_at_fermi_level_per_eV_per_atom": 0.25, "unenhanced_sommerfeld_coefficient_mJ_per_K2_per_mol_of_atoms": 0.58, "density_g_per_cm3": 5.64, "volume_Å3_per_atom": 13.32, "magnetic_order": "none", "dimensions_of_bonding": 3, "is_polar": false, "nearest_neighbours_Å": {"Cu–Al": 2.47}, "neighbours": {"Cu1": "7 Al at 2.47 to 2.66 Å and 4 Cu at 2.68 to 2.96 Å", "Cu2": "6 Al at 2.48 to 2.64 Å and 6 Cu at 2.65 to 2.96 Å [anticuboctahedron]", "Al1": "6 Cu at 2.47 to 2.64 Å and 6 Al at 2.70 to 2.90 Å [anticuboctahedron]", "Al2": "7 Cu at 2.48 to 2.66 Å and 4 Al at 2.78 to 2.90 Å"}, "lowest_mixture_of_other_formulas": [{"formula": "Cu11Al9", "space_group": "C2/m", "share_of_atoms": 0.769, "formation_energy_eV_per_atom": -0.23, "structure_is_by_analogy": true}, {"formula": "CuAl2", "space_group": "Fm-3m", "share_of_atoms": 0.231, "formation_energy_eV_per_atom": -0.211, "structure_is_from": "the Materials Project"}], "energy_above_that_mixture_meV_per_atom": 83}, "measured": ["Measured on CuAl (C2/m): band gap 0 eV (metallic, no gap).", "Measured on CuAl (body-centered orthorhombic): band gap 0 eV (metallic, no gap).", "Measured on CuAl (body-centered orthorhombic): density 5.13 g/cm³.", "Measured on CuAl (C2/m): formation enthalpy -9.8 kcal/mol, or -0.212 eV/atom (298 K).", "Measured on CuAl (C2/m): formation enthalpy -9.5 kcal/mol (298 K).", "Measured on AlCu (C2/m): volume 14.03 Å³/atom (diffraction)."], "notes_on_the_results": {"notes": ["The crystal lies 95 meV per atom above another structure of this formula, a measured one (COD 9017528) in space group C2/m. That structure has a formation energy of −0.238 eV per atom and 13.7 Å³ per atom, and is listed with 10 atoms in its primitive cell. On its own mesh of k-points, that structure's gap is zero in r²SCAN.", "No lower state came from starting with parallel spins.", "Its electrons could fill whole bands, but these overlap the next by at least 1.21 eV."]}, "run_times": {"relaxation_and_ground_state": ["The learned potential PET-MAD, first guess at the structure, which DFT may not use (16 atoms): 12 s on 4 vCPUs (AMD EPYC).", "r²SCAN single point, 2 runs (16 atoms): 16 s (150 k-points, light settings) and 23 s (48 k-points, spin-polarised) on 4 vCPUs (AMD EPYC).", "r²SCAN single point, 3 runs (16 atoms): from 10 s (150 k-points, spin-polarised, light settings) to 16 s (432 k-points) on 16 vCPUs (AMD EPYC), summing to 41 s.", "r²SCAN relaxation, 2 runs (16 atoms, 6 steps): 15 s (180 k-points) and 29 s (432 k-points) on 16 vCPUs (AMD EPYC).", "r²SCAN single point with band energies (16 atoms, 216 k-points, bands at 195 k-points): 22 s on 16 vCPUs (AMD EPYC).", "Together these used 32 vCPU-minutes."]}}